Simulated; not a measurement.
{"formula": "NaTlIBr", "space_group": "R3m", "property": "refractive index and optical absorption", "method": {"name": "r²SCAN with spin–orbit coupling, by independent particles, with the shift that would give HSE06's gap without the coupling, and without excitons, local fields or phonons", "program": "dft", "known_error": "In our tests it missed 15 measured gaps of compounds of Tl, Pb or Bi by 0.4 eV on average, mostly too low, and eight refractive indices were 4% too high."}, "notes": ["Each transition is smeared by 0.1 eV, which limits how well an onset is placed.", "In our tests on five halides of Tl or Pb, HSE06's gap with the coupling was 0.4 to 1.0 eV narrower than the measured one.", "The remaining notes are on the crystal's structure and ground state.", "Without spin–orbit coupling, the gap in r²SCAN+rVV10 of a halide of Tl or Pb is typically about 10% too narrow.", "With spin–orbit coupling a gap in r²SCAN+rVV10 is usually too narrow, so it needn't be nearer the real one than the gap without."], "values": {"refractive_index_at_long_wavelengths": 2.11, "electronic_permittivity": 4.45, "refractive_index_at_589_nm": 2.23, "refractive_index_at_589_nm_by_polarisation": {"across c": 2.18, "along c": 2.33}, "birefringence_at_long_wavelengths": 0.119, "birefringence_at_589_nm": 0.148, "abbe_number": 12, "onset_of_direct_absorption_at_1_per_μm_eV": 3.5, "onset_above_band_gap_eV": 0.55, "onset_of_direct_absorption_at_10_per_μm_eV": 3.75, "direct_absorption_at_589_nm_per_μm": 0, "efficiency_of_an_ideal_solar_cell_0.5_μm_thick_by_direct_absorption_percent": 1.0}, "structure": {"cell": {"a": 4.407, "c": 24.01}, "sites": [["Na", "3a", 0, 0, 0], ["Tl", "3a", 0, 0, 0.1569], ["I", "3a", 0, 0, 0.5856], ["Br", "3a", 0, 0, 0.3978]], "relaxed_in": "r²SCAN+rVV10", "starting_structure": "a calculated one from the Alexandria database"}, "ground_state": {"method": "r²SCAN+rVV10", "program": "dft", "energy_above_hull_meV_per_atom": 68, "magnetic_order": "none"}, "notes_on_the_results": {"notes": ["Every transition is moved up by 0.26 eV, which without the coupling would make the least direct gap 3.86 eV, as in HSE06. The coupling narrows r²SCAN's least direct gap by 0.36 eV, to 3.24 eV, which the shift makes 3.50 eV. It narrows r²SCAN's band gap by 0.43 eV, and the same change turns the 3.38 eV in HSE06 into 2.95 eV.", "The polarisations' onsets lie close together: their spread, from where one reaches 1 per μm to where all do, is 0.07 eV.", "Up to 10 eV, the mean ε₂, smoothed by 0.1 eV, has peaks of 5.6 at 4.2 eV, 6.3 at 5.7 eV and 4.1 at 8.4 eV.", "Sunlight (AM1.5G) offers 2.1 mA/cm² above the band gap of 2.95 eV, of which a film 500 nm thick on a mirror, with no reflection at its front, absorbs 0.4 by direct transitions. With only the radiative loss of a perfect absorber with that gap, a film's efficiency would be 1.0%. With so indirect a gap a real film also absorbs with a phonon's help, as silicon does, and could be far more efficient.", "Without the coupling, by the same functional and shift, absorption would reach 1 per μm at 3.93 eV, which is 0.55 eV above its band gap of 3.38 eV; the spread between polarisations would be 0.10 eV; the index at 589 nm would be 2.17; the Abbe number would be 14.9; a film's efficiency would be 0.1%."]}, "run_times": {"this_property": ["r²SCAN single point, 2 runs (4 atoms): 5 s (75 k-points) and 9 s (338 k-points) on 4 vCPUs (Intel Xeon).", "r²SCAN single point with band energies, 2 runs (4 atoms, 75 k-points): 6 s (bands at 9 k-points) and 9 s (bands at 51 k-points) on 4 vCPUs (Intel Xeon).", "HSE06 single point with band energies (4 atoms, 75 k-points, bands at 6 k-points): 17 s on 16 vCPUs (Intel Xeon).", "r²SCAN+SOC single point with band energies (4 atoms, 75 k-points, with a search for the band edges over many further k-points): 12 s on 16 vCPUs (Intel Xeon).", "r²SCAN+SOC single point with independent-particle optics (4 atoms, 196 k-points, 24,500-point k-mesh for the optics, 94 bands): 5.1 min on 16 vCPUs (AMD EPYC).", "r²SCAN single point with independent-particle optics (4 atoms, 196 k-points, 24,500-point k-mesh for the optics, 47 bands): 85 s on 16 vCPUs (Intel Xeon).", "r²SCAN single point with independent-particle optics (4 atoms, 196 k-points, 47 bands, k·p interpolation between the k-points): 39 s on 4 vCPUs (Intel Xeon).", "Together these used 1.9 vCPU-hours."]}}